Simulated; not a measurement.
{"formula": "CuMgF5", "space_group": "C2/c", "property": "magnetic ordering temperature, exchange couplings and magnons", "method": {"name": "r²SCAN fit to collinear orders' energies, with a classical Monte Carlo", "program": "The DFT code and UppASD 6.0.2", "known_error": "Our tests had too few crystals with such spins to give its error."}, "notes": ["The couplings are from the energies of collinear orders, with the relaxed crystal held. 16 runs were made, in cells of up to 28 atoms. The k-meshes have 30 to 60 points. The order's distortion, which is averaged out of the structure, is left out of these runs too. It lowers the calculated order, so the model can understate that order's stability and its ordering temperature.", "The Curie–Weiss temperature is much rougher than an ordering temperature, and can have the wrong sign where couplings compete.", "With the same couplings, quantum spins S would have mean-field and Curie–Weiss temperatures (S + 1)/S times as large as these classical ones.", "The remaining notes are on the crystal's structure and ground state.", "r²SCAN can choose the wrong magnetic order, or give one to a crystal that really has none."], "caution": "Some of these results are doubtful; see the notes after them.", "values": {"neel_temperature_K": null}, "structure": {"cell": {"a": 8.3, "b": 6.04, "c": 7.161, "beta": 115.47}, "sites": [["Cu", "4a", 0, 0, 0], ["Mg", "4e", 0, 0.4666, 0.25], ["F", "4e", 0, 0.1008, 0.25], ["F", "8f", 0.0209, 0.3053, 0.9652], ["F", "8f", 0.2448, 0.0388, 0.6322]], "relaxed_in": "r²SCAN", "starting_structure": "a calculated one from the Materials Project"}, "ground_state": {"method": "r²SCAN", "program": "dft", "energy_above_hull_meV_per_atom": 57, "magnetic_order": "antiferromagnetic"}, "notes_on_the_results": {"notes": ["This fit gave KCuF₃ five times its measured temperature, so with spins on Cu none of the figures below is given as a value.", "They are fitted to E = −Σ J e·e over pairs of unit vectors, so a positive J favours parallel spins. There are 7 couplings, out to 7.2 Å, which take in those of longer bonds. Of the couplings, 1 is too small to tell from none, and taken as none. The fit misses the energies by 0.02 meV per spin, where those energies span 76 meV per spin. The spins are Cu 2.0 μB, by the orders' net moments.", "The chief couplings in meV, each with the first atom's number of such neighbours and how their spins lie: Cu–Cu −35.1 (2 at 3.58 Å, opposed), −0.43 (2 at 5.14 Å, half opposed), −0.05 (4 at 5.14 Å, half opposed), −2.6 (2 at 6.04 Å, opposed), −0.04 (4 at 7.02 Å, parallel), −0.7 (2 at 7.16 Å, parallel).", "All of one atom's couplings add up to: Cu +74.0 meV. In such a sum each counts as positive where it favours this order. In the model, parallel spins lie 76 meV per spin above this order, with the structure held.", "This order isn't quite stable in the model, but cooling it in UppASD finds nothing that is lower by a thousandth of its energy.", "In a classical Monte Carlo (UppASD) it orders at 61 K, against 286 K in mean field. In one direction its order has next to no stiffness, since its layers or chains are hardly coupled or since couplings cancel, and a lone layer or chain of such spins never quite orders. So the Monte Carlo's figure is only an estimate: the temperature at which the order spreads across the finite sample that was simulated, or across one of its layers. Whether and where the real crystal orders would depend on its anisotropy and on quantum fluctuations, which are left out. The Curie–Weiss temperature is −302 K.", "Magnons, by UppASD's linear spin-wave theory without anisotropy: their band is 73 meV wide, and long waves travel at 38 km/s in the fastest direction. The long waves' speed in the slowest direction couldn't be settled.", "The remaining notes are on the crystal's structure and ground state.", "In its magnetic order, a distortion shifts atoms by up to 0.01 Å, which is averaged out in the structure that is given.", "Without a U, the gap in r²SCAN of a compound with moments on an open d shell can be several times too narrow."]}, "run_times": {"this_property": ["r²SCAN single point, 14 runs (28 atoms, 30 k-points, spin-polarised): 8 to 17 s each on 16 vCPUs (AMD EPYC), summing to 3.0 min.", "r²SCAN single point, 2 runs (14 atoms, 60 k-points, spin-polarised): 14 to 18 s each on 4 vCPUs (AMD EPYC).", "UppASD, classical Heisenberg Monte Carlo temperature scan with the model's ground state and spin waves (4 spins and 32 couplings per cell, supercells of some thousands of spins): 36 s on 16 vCPUs (AMD EPYC).", "Together these used 59 vCPU-minutes."]}}